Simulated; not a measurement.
{"formula": "Yb3P6O6N8", "space_group": "P-3", "property": "lattice thermal conductivity", "of": {"temperature_K": 600}, "method": {"name": "the phonons' Boltzmann equation with three-phonon, four-phonon and isotope scattering, and wave-like tunnelling between branches, on forces from r²SCAN", "program": "The DFT code, phono3py 4.13 and FourPhonon 1.3, with our own scripts for the force constants", "known_error": "In our test of r²SCAN near 300 K on 7 crystals with such strongly damped phonons, it was typically a factor of 1.4 from the measured value, and mostly too low."}, "notes": ["The crystal is taken as perfectly ordered, and any mixing of its elements on one kind of site, as in a solid solution, would usually lower the conductivity, and greatly if their masses differ widely.", "The conductivity is a mean over directions, for the perfect lattice as it is at 0 K, whether or not that survives to this temperature.", "The force constants were fitted to the forces in 62 randomly displaced supercells, with Born charges found by perturbation theory with r²SCAN.", "The strongest bonds set the cubic forces' share, which says little of a loosely held atom.", "The carriers' medians are weighted by the heat that each mode carries, and that of the free path needn't be the product of the other two. These medians follow whichever modes still carry the heat, so more scattering can raise them.", "The carriers' speed along a direction is only its part that way, and the figures that name no direction are of the mean.", "Branches are counted from the lowest at each wavevector.", "The phonons' mesh has 343 wavevectors, and a listed mode's share of the heat is that of all its equivalent wavevectors together. The modes nearest Γ also stand for the longer waves that the mesh misses, so their shares, and those of the lowest frequencies, depend on the mesh. The four-phonon rates are sampled at random, so the lifetime and share of a mode that is scattered mostly that way can be far off.", "Tunnelling between branches is in the conductivity, and is left out of the shares of the heat and of the medians.", "An element's sites are numbered in the order in which the structure lists them.", "Wavevectors q are in the reciprocal axes of the conventional cell.", "The values leave out spin–orbit coupling.", "The remaining notes are on the crystal's structure and ground state.", "r²SCAN binds trivalent Yb too weakly, by about 0.6 eV for each Yb atom beyond its usual error, and divalent YbCl₂ by 0.4, in our tests against measurement.", "r²SCAN puts ytterbium's filled 4f states too high, so the real gap may be much wider than r²SCAN's.", "The ground state's two gaps alone don't show whether spin–orbit coupling has inverted the bands.", "With spin–orbit coupling a gap in r²SCAN is usually too narrow, unless the bands are inverted, so it needn't be nearer the real one than the gap without."], "caution": "Some of these results are doubtful; see the notes after them.", "values": {"conductivity_W_per_m_K": 1.2, "conductivity_by_axis_W_per_m_K": {"a": 1.6, "b": 1.6, "c": 0.6}, "isotopically_pure_conductivity_W_per_m_K": 1.3, "conductivity_in_100_nm_grains_W_per_m_K": 1.2, "conductivity_by_axis_within_one_100_nm_grain_W_per_m_K": {"a": 1.6, "b": 1.6, "c": 0.59}, "frequency_below_which_heat_is_carried_in_100_nm_grains_cm-1": {"50%": 387, "90%": 737}, "percent_of_heat_by_the_lowest_three_branches_in_100_nm_grains": 14, "lattice_thermal_diffusivity_mm2_per_s": 0.41, "isochoric_heat_capacity_MJ_per_m3_K": 3.05, "heat_carriers": {"median_free_path_nm": 0.83, "median_speed_km_per_s": 1.7, "median_lifetime_ps": 0.53, "percent_of_heat_capacity_that_carries_half_the_heat": 10}, "heat_carriers_along_the_best_direction": {"median_speed_km_per_s": 1.4, "median_lifetime_ps": 0.53, "percent_of_heat_capacity_that_carries_half_the_heat": 6.1}, "heat_carriers_along_the_worst_direction": {"median_speed_km_per_s": 0.93, "median_lifetime_ps": 0.54, "percent_of_heat_capacity_that_carries_half_the_heat": 2.9}, "frequency_below_which_heat_is_carried_cm-1": {"50%": 383, "90%": 736}, "percent_of_heat_by_frequency_cm-1": {"0 to 100": 22, "100 to 200": 8, "200 to 300": 8, "300 to 400": 13, "400 to 500": 14, "500 to 600": 17, "600 to 700": 4, "700 to 800": 6, "800 to 900": 1, "900 to 1000": 4, "over 1000": 3}, "percent_of_heat_by_branch": {"1": 7, "2": 4, "3": 4, "4": 1, "5": 1, "6": 1, "7 to 69": 82}, "modes_that_carry_the_most_heat": [{"branch": 1, "at": "q = (1/7, 0, 0)", "equivalent_wavevectors": 6, "frequency_cm-1": 18, "speed_km_per_s": 2.6, "lifetime_ps": 3.9, "percent_of_heat": 2.2}, {"branch": 3, "at": "q = (1/7, 0, 0)", "equivalent_wavevectors": 6, "frequency_cm-1": 40, "speed_km_per_s": 3.9, "lifetime_ps": 1.3, "percent_of_heat": 1.6}, {"branch": 3, "at": "q = (0, 0, 1/7)", "equivalent_wavevectors": 2, "frequency_cm-1": 41, "speed_km_per_s": 3.8, "lifetime_ps": 3.2, "percent_of_heat": 1.5}, {"branch": 2, "at": "q = (1/7, 0, 0)", "equivalent_wavevectors": 6, "frequency_cm-1": 22, "speed_km_per_s": 2.5, "lifetime_ps": 2.7, "percent_of_heat": 1.4}, {"branch": 1, "at": "q = (0, 1/7, 1/7)", "equivalent_wavevectors": 6, "frequency_cm-1": 31, "speed_km_per_s": 2.2, "lifetime_ps": 2.7, "percent_of_heat": 1.0}, {"branch": 2, "at": "q = (1/7, 0, 1/7)", "equivalent_wavevectors": 6, "frequency_cm-1": 32, "speed_km_per_s": 1.9, "lifetime_ps": 1.8, "percent_of_heat": 0.5}, {"branch": 3, "at": "q = (0, 1/7, 1/7)", "equivalent_wavevectors": 6, "frequency_cm-1": 43, "speed_km_per_s": 1.9, "lifetime_ps": 1.5, "percent_of_heat": 0.4}, {"branch": 1, "at": "q = (0, 0, 1/7)", "equivalent_wavevectors": 2, "frequency_cm-1": 21, "speed_km_per_s": 1.9, "lifetime_ps": 3.0, "percent_of_heat": 0.4}], "heat_capacity_weighted_anharmonic_linewidth_percent_of_frequency": 7.9, "cubic_forces_at_classical_thermal_displacements_percent_of_harmonic": 18, "four_phonon_percent_of_heat_carrying_phonons_scattering": 17, "tunnelling_percent_of_conductivity": 54}, "structure": {"cell": {"a": 7.231, "c": 5.826}, "sites": [["Yb", "1a", 0, 0, 0], ["Yb", "2d", "1/3", "2/3", 0.1217], ["P", "6g", 0.1777, 0.3968, 0.6164], ["O", "6g", 0.0744, 0.3625, 0.8527], ["N", "2d", "1/3", "2/3", 0.5847], ["N", "6g", 0.0331, 0.333, 0.3883]], "relaxed_in": "r²SCAN", "starting_structure": "a guess, made by putting other elements into another crystal's structure, and relaxing or resizing it with learned potentials"}, "ground_state": {"method": "r²SCAN", "program": "dft", "energy_above_hull_meV_per_atom": 20, "magnetic_order": "none"}, "notes_on_the_results": {"notes": ["The conductivity would be 12% higher without four-phonon scattering, and unchanged in the relaxation-time approximation.", "The grains' walls are taken to scatter every phonon. The conductivity in grains includes 0.68 W/(m K) of tunnelling, which was calculated again with the walls' scattering added to the modes' widths. The values by axis within one grain include tunnelling.", "Tunnelling isn't calculated again for the mean values without four-phonon scattering and with one isotope of each element, but is held at 0.67 W/(m K).", "By the fitted force constants, the lowest optical mode at Γ is 44 cm⁻¹, moving the atoms mostly along c, with 88% of its kinetic energy on Yb (75% on Yb1 and 13% on Yb2); and the lowest mode of the waves that double the cell, at L, is 16 cm⁻¹, moving the atoms mostly perpendicular to c, with 75% of its kinetic energy on Yb (49% on Yb2 and 26% on Yb1). Under 40 cm⁻¹ the fit can be off by tens of cm⁻¹, and can hide a weak instability. A mode can be low because its atoms are heavy, so these shares needn't show which atom is held most loosely.", "At 600 K its phonons are strongly damped. Heat then also shifts their frequencies, which is left out, and can change the value by a third or more.", "In its harmonic spectrum, by frozen waves, a mode at Γ or on the zone's boundary is too soft, beside the calculation's noise, to be sure of its frequency or that it's real."]}, "run_times": {"this_property": ["Drawing of randomly displaced supercells: 1 s on 4 vCPUs (AMD EPYC).", "r²SCAN single point, 66 runs: from 12 s (69 atoms, 2×2×2 k-mesh) to 1.8 min (115 atoms, 12 k-points) on 16 vCPUs (Intel Xeon), summing to 36 min.", "r²SCAN DFPT permittivity and Born charges with their ground state (23 atoms, 175 k-points, 288-point k-mesh for the field's response in a reduced basis): 10 min on 16 vCPUs (Intel Xeon).", "phono3py and FourPhonon, phonon Boltzmann transport with three-phonon scattering and randomly sampled four-phonon processes, after a fit of force constants to given forces (23 atoms, 343 three-phonon q-points): 4.2 min on 16 vCPUs (Intel Xeon).", "Together these used 13 vCPU-hours."]}}